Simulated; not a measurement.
{"formula": "Y2In2Al", "space_group": "P4/mbm", "property": "relaxed structure and formation energy", "method": {"name": "r²SCAN", "program": "dft", "known_error": "On alloys and other crystals with few anions or none in our tests, it missed measured formation enthalpies by 0.05 eV per atom and volumes by 1.5% on average. Its competing phases and elements may have used any of our builds. Put on one zero, their energies agreed within 0.13 meV per atom in nine of ten, but about one magnetic run in fifty ended in another state."}, "notes": ["A learned potential took the relaxation's first steps, and DFT finished it. No distortion of lower symmetry was looked for, except any that an order of spins or orbitals brings, so the crystal may be unstable against one.", "The hull is built from a list of measured and predicted phases of these elements, in the same method. Most of those were relaxed by a learned potential and then loosely by DFT, which in a few left the potential's cell as it was.", "In our tests the cohesive energies of 22 transition metals missed by 0.4 eV per atom on average, and a compound carries its elements' errors in proportion.", "The states at the Fermi level are averaged over about 0.1 eV.", "The formation energy is relative to hcp Y (ferromagnetic in r²SCAN, unlike the real metal; the moments lower that metal by about 40 meV per Y atom), tetragonal In and fcc Al.", "Our list of phases has no other structure of this formula, so none was compared."], "structure": {"cell": {"a": 7.327, "c": 4.716}, "sites": [["Y", "4g", 0.17, 0.67, 0], ["In", "4h", 0.3628, 0.8628, 0.5], ["Al", "2b", 0, 0, 0.5]], "relaxed_in": "r²SCAN", "before_relaxation": {"source": "a calculated one from the Alexandria database", "space_group": "P4/mbm", "cell": {"a": 7.365, "c": 4.717}, "sites": [["Y", "4g", 0.1698, 0.6698, 0], ["In", "4h", 0.3624, 0.8624, 0.5], ["Al", "2b", 0, 0, 0.5]]}}, "values": {"formation_energy_eV_per_atom": -0.531, "energy_above_hull_meV_per_atom": 78, "cohesive_energy_eV_per_atom": 3.86, "band_gap_eV": 0.0, "states_at_fermi_level_per_eV_per_atom": 0.44, "unenhanced_sommerfeld_coefficient_mJ_per_K2_per_mol_of_atoms": 1.03, "density_g_per_cm3": 5.7, "volume_Å3_per_atom": 25.32, "magnetic_order": "none", "dimensions_of_bonding": 3, "is_polar": false, "nearest_neighbours_Å": {"In–Al": 2.84, "Y–In": 3.09}, "neighbours": {"Y": "6 In (2 at 3.09 and 4 at 3.27 Å), 5 Y (1 at 3.52 and 4 at 3.85 Å) and 4 Al at 3.60 Å", "In": "2 Al at 2.84 Å, 1 In at 2.84 Å and 6 Y (2 at 3.09 and 4 at 3.27 Å)", "Al": "4 In at 2.84 Å and 8 Y at 3.60 Å [cuboctahedron]"}, "lowest_mixture_of_other_formulas": [{"formula": "Y3In5", "space_group": "Pnma", "share_of_atoms": 0.4, "formation_energy_eV_per_atom": -0.621, "structure_is_from": "the Materials Project"}, {"formula": "YAl2", "space_group": "Fd-3m", "share_of_atoms": 0.3, "formation_energy_eV_per_atom": -0.581, "structure_is_from": "the Materials Project"}, {"formula": "YIn", "space_group": "Cmcm", "share_of_atoms": 0.3, "formation_energy_eV_per_atom": -0.621, "structure_is_by_analogy": true}], "energy_above_that_mixture_meV_per_atom": 78}, "notes_on_the_results": {"notes": ["The YIn in the mixture lies 17 meV per atom below a measured form, which is in space group Pm-3m (COD 1539397).", "No lower state came from starting with parallel spins."]}, "run_times": {"relaxation_and_ground_state": ["The learned potential PET-MAD, first guess at the structure, which DFT may not use (10 atoms): 8 s on 4 vCPUs (AMD EPYC).", "r²SCAN single point, 5 runs (10 atoms): from 10 s (128 k-points, light settings) to 26 s (128 k-points, spin-polarised, light settings) on 4 vCPUs (Intel Xeon), summing to 1.7 min.", "r²SCAN relaxation (10 atoms, 144 k-points, 5 steps): 26 s on 4 vCPUs (Intel Xeon).", "r²SCAN relaxation (10 atoms, 350 k-points, 4 steps): 15 s on 16 vCPUs (Intel Xeon).", "r²SCAN single point with band energies (10 atoms, 180 k-points, bands at 106 k-points): 10 s on 16 vCPUs (Intel Xeon).", "Together these used 16 vCPU-minutes."]}}